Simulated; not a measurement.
{"material": "amorphous Zr₀.₆Si₀.₄O₁.₂₂N₀.₅₂ on GaN", "family": "amorphous insulators on GaN and silicon carbide", "design": {"channel": "GaN", "host": "Zr", "guest": "Si", "share": 0.4, "nitrogen": 0.3}, "what": "one periodic stack of amorphous Zr₀.₆Si₀.₄O₁.₂₂N₀.₅₂ and GaN(0001), with two interfaces", "formula": "Ga120Zr25H18N144O57Si17", "method": "Quenched from the melt with the learned potential PET-MAD, and partly relaxed in r²SCAN with the channel's inner planes held. The barriers use this stack's line-up, HSE06 edges for the channel, and dielectric-dependent PBE0 edges for the vibrating glass. The channel is two mirrored halves, whose backs are capped with hydrogen and face each other across a gap.", "check_against_measurements": {"summary": "Barriers for holes were compared with 18 photoemission values from three groups, mostly of simple oxides on GaN. A change of insulator within one group's values was 0.63 eV off, against 1.03 eV for predicting no change, but among the metal oxides alone it was hardly better than predicting no change. Barriers for electrons failed the same check (1.6 eV off, no better than no change), and oxynitrides, the interface's own dipole and the other properties are unchecked.", "properties": {"barrier for holes": {"bar": "missed, with an error in a change of 0.63 eV, where 0.5 was allowed and predicting no change gives 1.03", "least_change_taken_as_resolved": "0.65 eV"}}, "failed": {"barrier for electrons": "an error in a change of 1.63 eV, against a bar of 0.50 and 1.60 for predicting no change"}}, "known_limit": "Against 12 measured cases on GaN and SiC, ten of this method's conduction edges were within about 0.8 eV, as often high as low. MgO's was about 3 eV too low, and that of an oxide of Al and Ti 1.5 eV too high. So a change in the barrier for electrons between insulators was no better than predicting none.", "caveats": ["By our own rule, a cell is partly crystallised if its cations' strongest Bragg peak is over half a perfect crystal's. Glassy ones have 0.15 to 0.4 of it, and some lie between.", "The hybrid's gaps of these glasses can miss those of real films by about 2 eV either way. Silica's is 9.9 eV against a measured 8.9 (Afanas'ev and Stesmans, 2000), and MgO's barriers on GaN are 2.3 eV for holes and 0.1 for electrons, against a measured 1.2 and 2.8 (Supardan and colleagues, 2019)."], "against_photoemission": "This very pair wasn't compared. In the check's ZrO₂ on GaN, the insulator's conduction edge over the channel's valence edge is 0.32 eV below one group's measured value, and the barrier for holes is 0.75 eV above one group's measured value. Nitrogen moves the valence edge, and this design may miss by another amount.", "quench_ps": 13.8, "partly_crystallised": false, "strongest_bragg_peak_of_the_cations": 0.197, "barriers_ev": {"electrons": 1.73, "holes": 0.063}, "r2scan_gap_at_one_k_point_ev": 1.871, "largest_force_left_ev_angstrom": 0.104, "structure_from_learned_potential": {"lattice_angstrom": [[9.567, 5.524, 0.0], [-9.567, 5.524, 0.0], [0.0, 0.0, 46.31]], "sites_fractional": [["Ga", 0.9992, 0.5018, 0.6035], ["Ga", 0.1664, 0.8353, 0.6068], ["Ga", 0.9995, 0.9976, 0.605], ["Ga", 0.1702, 0.3385, 0.6027], ["Ga", 0.3357, 0.6704, 0.6049], ["Ga", 0.3317, 0.1693, 0.6062], ["Ga", 0.5035, 0.5054, 0.607], ["Ga", 0.6657, 0.836, 0.6059], ["Ga", 0.5006, 0.0024, 0.6043], ["Ga", 0.666, 0.3327, 0.6046], ["Ga", 0.8345, 0.6667, 0.6046], ["Ga", 0.8433, 0.1697, 0.607], ["N", 0.1679, 0.6699, 0.5918], ["N", 0.3322, 0.0028, 0.5925], ["N", 0.166, 0.1678, 0.5916], ["N", 0.3388, 0.5054, 0.5917], ["N", 0.5013, 0.8364, 0.5913], ["N", 0.499, 0.3359, 0.5926], ["N", 0.6677, 0.6698, 0.5923], ["N", 0.8334, 0.9998, 0.5924], ["N", 0.6731, 0.1677, 0.5926], ["N", 0.8311, 0.4992, 0.591], ["N", 0.0009, 0.8309, 0.5913], ["N", 0.0022, 0.3369, 0.591], ["Ga", 0.1671, 0.6677, 0.5497], ["Ga", 0.3326, 0.0001, 0.5499], ["Ga", 0.1667, 0.1662, 0.5495], ["Ga", 0.3349, 0.5013, 0.5495], ["Ga", 0.5005, 0.8336, 0.5494], ["Ga", 0.4995, 0.3338, 0.55], ["Ga", 0.6665, 0.667, 0.5499], ["Ga", 0.8332, 0.9999, 0.55], ["Ga", 0.6683, 0.1669, 0.55], ["Ga", 0.8329, 0.5, 0.5491], ["Ga", 0.0004, 0.8327, 0.5495], ["Ga", 0.9996, 0.3333, 0.5491], ["N", 0.0, 0.5, 0.536], ["N", 0.1667, 0.8333, 0.536], ["N", 0.0, 0.0, 0.536], ["N", 0.1667, 0.3333, 0.536], ["N", 0.3333, 0.6667, 0.536], ["N", 0.3333, 0.1667, 0.536], ["N", 0.5, 0.5, 0.536], ["N", 0.6667, 0.8333, 0.536], ["N", 0.5, 0.0, 0.536], ["N", 0.6667, 0.3333, 0.536], ["N", 0.8333, 0.6667, 0.536], ["N", 0.8333, 0.1667, 0.536], ["Ga", 0.0, 0.5, 0.4937], ["Ga", 0.1667, 0.8333, 0.4937], ["Ga", 0.0, 0.0, 0.4937], ["Ga", 0.1667, 0.3333, 0.4937], ["Ga", 0.3333, 0.6667, 0.4937], ["Ga", 0.3333, 0.1667, 0.4937], ["Ga", 0.5, 0.5, 0.4937], ["Ga", 0.6667, 0.8333, 0.4937], ["Ga", 0.5, 0.0, 0.4937], ["Ga", 0.6667, 0.3333, 0.4937], ["Ga", 0.8333, 0.6667, 0.4937], ["Ga", 0.8333, 0.1667, 0.4937], ["N", 0.1667, 0.6667, 0.4799], ["N", 0.3333, 1.0, 0.4799], ["N", 0.1667, 0.1667, 0.4799], ["N", 0.3333, 0.5, 0.4799], ["N", 0.5, 0.8333, 0.4799], ["N", 0.5, 0.3333, 0.4799], ["N", 0.6667, 0.6667, 0.4799], ["N", 0.8333, 1.0, 0.4799], ["N", 0.6667, 0.1667, 0.4799], ["N", 0.8333, 0.5, 0.4799], ["N", 0.0, 0.8333, 0.4799], ["N", 1.0, 0.3333, 0.4799], ["Ga", 0.1667, 0.6667, 0.4376], ["Ga", 0.3333, 1.0, 0.4376], ["Ga", 0.1667, 0.1667, 0.4376], ["Ga", 0.3333, 0.5, 0.4376], ["Ga", 0.5, 0.8333, 0.4376], ["Ga", 0.5, 0.3333, 0.4376], ["Ga", 0.6667, 0.6667, 0.4376], ["Ga", 0.8333, 1.0, 0.4376], ["Ga", 0.6667, 0.1667, 0.4376], ["Ga", 0.8333, 0.5, 0.4376], ["Ga", 0.0, 0.8333, 0.4376], ["Ga", 1.0, 0.3333, 0.4376], ["N", 0.0, 0.5, 0.4238], ["N", 0.1667, 0.8333, 0.4238], ["N", 0.0, 0.0, 0.4238], ["N", 0.1667, 0.3333, 0.4238], ["N", 0.3333, 0.6667, 0.4238], ["N", 0.3333, 0.1667, 0.4238], ["N", 0.5, 0.5, 0.4238], ["N", 0.6667, 0.8333, 0.4238], ["N", 0.5, 0.0, 0.4238], ["N", 0.6667, 0.3333, 0.4238], ["N", 0.8333, 0.6667, 0.4238], ["N", 0.8333, 0.1667, 0.4238], ["Ga", 0.0, 0.5, 0.3815], ["Ga", 0.1667, 0.8333, 0.3815], ["Ga", 0.0, 0.0, 0.3815], ["Ga", 0.1667, 0.3333, 0.3815], ["Ga", 0.3333, 0.6667, 0.3815], ["Ga", 0.3333, 0.1667, 0.3815], ["Ga", 0.5, 0.5, 0.3815], ["Ga", 0.6667, 0.8333, 0.3815], ["Ga", 0.5, 0.0, 0.3815], ["Ga", 0.6667, 0.3333, 0.3815], ["Ga", 0.8333, 0.6667, 0.3815], ["Ga", 0.8333, 0.1667, 0.3815], ["N", 0.1667, 0.6667, 0.3677], ["N", 0.3333, 1.0, 0.3677], ["N", 0.1667, 0.1667, 0.3677], ["N", 0.3333, 0.5, 0.3677], ["N", 0.5, 0.8333, 0.3677], ["N", 0.5, 0.3333, 0.3677], ["N", 0.6667, 0.6667, 0.3677], ["N", 0.8333, 1.0, 0.3677], ["N", 0.6667, 0.1667, 0.3677], ["N", 0.8333, 0.5, 0.3677], ["N", 0.0, 0.8333, 0.3677], ["N", 1.0, 0.3333, 0.3677], ["H", 0.3333, 1.0, 0.3457], ["H", 0.1667, 0.1667, 0.3457], ["H", 0.3333, 0.5, 0.3457], ["H", 0.5, 0.8333, 0.3457], ["H", 0.6667, 0.6667, 0.3457], ["H", 0.6667, 0.1667, 0.3457], ["H", 0.8333, 0.5, 0.3457], ["H", 0.0, 0.8333, 0.3457], ["H", 1.0, 0.3333, 0.3457], ["Ga", 0.0047, 0.5079, 0.0023], ["Ga", 0.166, 0.8378, 0.9995], ["Ga", 0.9891, 0.9939, 0.0043], ["Ga", 0.1701, 0.3319, 0.9999], ["Ga", 0.3347, 0.6627, 0.0009], ["Ga", 0.3393, 0.1654, 0.002], ["Ga", 0.4949, 0.4983, 0.0026], ["Ga", 0.6638, 0.8344, 0.0002], ["Ga", 0.5054, 0.9968, 0.9972], ["Ga", 0.6634, 0.3374, 0.9988], ["Ga", 0.8296, 0.6627, 0.0044], ["Ga", 0.837, 0.1865, 0.9941], ["N", 0.1725, 0.6733, 0.0136], ["N", 0.3392, 0.9966, 0.0133], ["N", 0.163, 0.1589, 0.0138], ["N", 0.3309, 0.4967, 0.0162], ["N", 0.4994, 0.8313, 0.0139], ["N", 0.5005, 0.3355, 0.0148], ["N", 0.6625, 0.6682, 0.0146], ["N", 0.8265, 0.0087, 0.0121], ["N", 0.6664, 0.1704, 0.0112], ["N", 0.8319, 0.4985, 0.0157], ["N", 0.9956, 0.8303, 0.0156], ["N", 0.0039, 0.3372, 0.0129], ["Ga", 0.1679, 0.6679, 0.056], ["Ga", 0.3348, 0.9988, 0.0557], ["Ga", 0.1669, 0.1666, 0.0563], ["Ga", 0.3327, 0.4994, 0.0572], ["Ga", 0.4997, 0.8335, 0.056], ["Ga", 0.5009, 0.3336, 0.0567], ["Ga", 0.6656, 0.6672, 0.0569], ["Ga", 0.8312, 0.0022, 0.0556], ["Ga", 0.667, 0.167, 0.0545], ["Ga", 0.8327, 0.4988, 0.0571], ["Ga", 0.0004, 0.8329, 0.0573], ["Ga", 0.0, 0.3327, 0.0554], ["N", 0.0, 0.5, 0.0699], ["N", 0.1667, 0.8333, 0.0699], ["N", 0.0, 0.0, 0.0699], ["N", 0.1667, 0.3333, 0.0699], ["N", 0.3333, 0.6667, 0.0699], ["N", 0.3333, 0.1667, 0.0699], ["N", 0.5, 0.5, 0.0699], ["N", 0.6667, 0.8333, 0.0699], ["N", 0.5, 0.0, 0.0699], ["N", 0.6667, 0.3333, 0.0699], ["N", 0.8333, 0.6667, 0.0699], ["N", 0.8333, 0.1667, 0.0699], ["Ga", 0.0, 0.5, 0.1122], ["Ga", 0.1667, 0.8333, 0.1122], ["Ga", 0.0, 0.0, 0.1122], ["Ga", 0.1667, 0.3333, 0.1122], ["Ga", 0.3333, 0.6667, 0.1122], ["Ga", 0.3333, 0.1667, 0.1122], ["Ga", 0.5, 0.5, 0.1122], ["Ga", 0.6667, 0.8333, 0.1122], ["Ga", 0.5, 0.0, 0.1122], ["Ga", 0.6667, 0.3333, 0.1122], ["Ga", 0.8333, 0.6667, 0.1122], ["Ga", 0.8333, 0.1667, 0.1122], ["N", 0.1667, 0.6667, 0.126], ["N", 0.3333, 1.0, 0.126], ["N", 0.1667, 0.1667, 0.126], ["N", 0.3333, 0.5, 0.126], ["N", 0.5, 0.8333, 0.126], ["N", 0.5, 0.3333, 0.126], ["N", 0.6667, 0.6667, 0.126], ["N", 0.8333, 1.0, 0.126], ["N", 0.6667, 0.1667, 0.126], ["N", 0.8333, 0.5, 0.126], ["N", 0.0, 0.8333, 0.126], ["N", 1.0, 0.3333, 0.126], ["Ga", 0.1667, 0.6667, 0.1682], ["Ga", 0.3333, 1.0, 0.1682], ["Ga", 0.1667, 0.1667, 0.1682], ["Ga", 0.3333, 0.5, 0.1682], ["Ga", 0.5, 0.8333, 0.1682], ["Ga", 0.5, 0.3333, 0.1682], ["Ga", 0.6667, 0.6667, 0.1682], ["Ga", 0.8333, 1.0, 0.1682], ["Ga", 0.6667, 0.1667, 0.1682], ["Ga", 0.8333, 0.5, 0.1682], ["Ga", 0.0, 0.8333, 0.1682], ["Ga", 1.0, 0.3333, 0.1682], ["N", 0.0, 0.5, 0.1821], ["N", 0.1667, 0.8333, 0.1821], ["N", 0.0, 0.0, 0.1821], ["N", 0.1667, 0.3333, 0.1821], ["N", 0.3333, 0.6667, 0.1821], ["N", 0.3333, 0.1667, 0.1821], ["N", 0.5, 0.5, 0.1821], ["N", 0.6667, 0.8333, 0.1821], ["N", 0.5, 0.0, 0.1821], ["N", 0.6667, 0.3333, 0.1821], ["N", 0.8333, 0.6667, 0.1821], ["N", 0.8333, 0.1667, 0.1821], ["Ga", 0.0, 0.5, 0.2243], ["Ga", 0.1667, 0.8333, 0.2243], ["Ga", 0.0, 0.0, 0.2243], ["Ga", 0.1667, 0.3333, 0.2243], ["Ga", 0.3333, 0.6667, 0.2243], ["Ga", 0.3333, 0.1667, 0.2243], ["Ga", 0.5, 0.5, 0.2243], ["Ga", 0.6667, 0.8333, 0.2243], ["Ga", 0.5, 0.0, 0.2243], ["Ga", 0.6667, 0.3333, 0.2243], ["Ga", 0.8333, 0.6667, 0.2243], ["Ga", 0.8333, 0.1667, 0.2243], ["N", 0.1667, 0.6667, 0.2382], ["N", 0.3333, 1.0, 0.2382], ["N", 0.1667, 0.1667, 0.2382], ["N", 0.3333, 0.5, 0.2382], ["N", 0.5, 0.8333, 0.2382], ["N", 0.5, 0.3333, 0.2382], ["N", 0.6667, 0.6667, 0.2382], ["N", 0.8333, 1.0, 0.2382], ["N", 0.6667, 0.1667, 0.2382], ["N", 0.8333, 0.5, 0.2382], ["N", 0.0, 0.8333, 0.2382], ["N", 1.0, 0.3333, 0.2382], ["H", 0.3333, 1.0, 0.2602], ["H", 0.1667, 0.1667, 0.2602], ["H", 0.3333, 0.5, 0.2602], ["H", 0.5, 0.8333, 0.2602], ["H", 0.6667, 0.6667, 0.2602], ["H", 0.6667, 0.1667, 0.2602], ["H", 0.8333, 0.5, 0.2602], ["H", 0.0, 0.8333, 0.2602], ["H", 1.0, 0.3333, 0.2602], ["Si", 0.3386, 0.4857, 0.9478], ["Si", 0.6991, 0.4108, 0.8396], ["O", 0.6025, 0.9253, 0.7558], ["O", 0.0155, 0.4796, 0.7631], ["O", 0.7372, 0.4396, 0.8044], ["N", 0.099, 0.7609, 0.7555], ["N", 0.1049, 0.1273, 0.8539], ["N", 0.6632, 0.198, 0.7503], ["O", 0.5483, 0.9628, 0.9598], ["N", 0.2981, 0.6965, 0.8708], ["Zr", 0.8191, 0.3586, 0.7758], ["Zr", 0.0068, 0.0021, 0.8908], ["N", 0.8513, 0.4518, 0.8561], ["O", 0.8816, 0.5168, 0.918], ["O", 0.7948, 0.5301, 0.7527], ["O", 0.3061, 0.4649, 0.7027], ["O", 0.6598, 0.5508, 0.913], ["O", 0.3672, 0.6293, 0.9637], ["O", 0.503, 0.5161, 0.6481], ["Zr", 0.1786, 0.337, 0.8822], ["O", 0.6328, 0.661, 0.8015], ["Si", 0.1338, 0.6382, 0.7709], ["O", 0.0416, 0.7122, 0.8809], ["O", 0.1533, 0.6787, 0.8066], ["O", 0.098, 0.8955, 0.7094], ["O", 0.9039, 0.1789, 0.645], ["Zr", 0.8232, 0.4804, 0.6709], ["O", 0.9973, 0.6223, 0.6953], ["O", 0.8389, 0.2713, 0.899], ["Zr", 0.153, 0.0108, 0.6723], ["Si", 0.8474, 0.4127, 0.9464], ["O", 0.6445, 0.824, 0.6464], ["O", 0.6633, 0.3246, 0.6445], ["N", 0.3759, 0.3815, 0.8048], ["O", 0.7512, 0.0208, 0.9197], ["O", 0.1282, 0.8506, 0.9617], ["Si", 0.0443, 0.2624, 0.6636], ["N", 0.9062, 0.808, 0.9166], ["O", 0.3352, 0.6915, 0.6446], ["Zr", 0.0553, 0.713, 0.9299], ["N", 0.9714, 0.7928, 0.8086], ["O", 0.8229, 0.8003, 0.7531], ["N", 0.7265, 0.5635, 0.6992], ["O", 0.1841, 0.3534, 0.6428], ["Zr", 0.9162, 0.7208, 0.7225], ["N", 0.023, 0.1799, 0.9122], ["N", 0.219, 0.3298, 0.9612], ["Si", 0.6528, 0.513, 0.9462], ["N", 0.6078, 0.0766, 0.805], ["O", 0.8454, 0.8466, 0.6977], ["N", 0.1238, 0.1871, 0.6861], ["Zr", 0.5039, 0.8576, 0.6722], ["N", 0.8635, 0.1337, 0.7261], ["O", 0.1671, 0.8312, 0.648], ["O", 0.8868, 0.2508, 0.7965], ["O", 0.1552, 0.0646, 0.7996], ["Zr", 0.085, 0.2771, 0.7216], ["Si", 0.8756, 0.1853, 0.9228], ["Si", 0.8875, 0.325, 0.8662], ["O", 0.9599, 0.9696, 0.9633], ["O", 0.7885, 0.668, 0.9634], ["Si", 0.376, 0.3822, 0.7681], ["O", 0.4637, 0.3103, 0.7558], ["O", 0.3452, 0.1551, 0.963], ["O", 0.2191, 0.6959, 0.9258], ["Zr", 0.1725, 0.127, 0.9474], ["O", 0.4771, 0.3104, 0.6937], ["N", 0.6616, 0.5322, 0.8512], ["Zr", 0.1042, 0.615, 0.852], ["Zr", 0.5328, 0.1616, 0.6741], ["N", 0.3084, 0.5048, 0.9126], ["O", 0.4989, 0.0049, 0.6443], ["O", 0.3455, 0.0328, 0.8262], ["O", 0.3441, 0.0356, 0.6935], ["N", 0.7287, 0.3075, 0.6995], ["Zr", 0.2761, 0.8856, 0.7259], ["Si", 0.3247, 0.6666, 0.9071], ["O", 0.5103, 0.9755, 0.8587], ["Zr", 0.3943, 0.6348, 0.7278], ["Si", 0.5514, 0.0352, 0.7687], ["Zr", 0.7934, 0.6586, 0.7879], ["O", 0.5781, 0.7555, 0.7038], ["O", 0.5036, 0.4963, 0.9595], ["Si", 0.777, 0.1168, 0.8152], ["O", 0.543, 0.7464, 0.8506], ["N", 0.0664, 0.413, 0.8626], ["Si", 0.6061, 0.904, 0.9349], ["O", 0.9928, 0.5132, 0.6434], ["O", 0.6861, 0.8257, 0.9551], ["Zr", 0.6191, 0.384, 0.7273], ["N", 0.3204, 0.755, 0.6998], ["O", 0.8807, 0.8438, 0.8614], ["N", 0.6039, 0.0321, 0.6977], ["N", 0.4968, 0.8091, 0.9075], ["Zr", 0.964, 0.9629, 0.8246], ["O", 0.5666, 0.2454, 0.8433], ["O", 0.3283, 0.1757, 0.647], ["Zr", 0.2966, 0.2099, 0.8308], ["Zr", 0.7027, 0.6983, 0.6713], ["Zr", 0.5065, 0.5592, 0.8345], ["Si", 0.4756, 0.8201, 0.8696], ["Zr", 0.1628, 0.665, 0.6673], ["O", 0.8121, 0.6421, 0.6446], ["Zr", 0.3506, 0.3594, 0.6721], ["O", 0.802, 0.1763, 0.8482], ["O", 0.8114, 0.9937, 0.8107], ["O", 0.354, 0.3758, 0.8605], ["Zr", 0.1866, 0.9005, 0.7928], ["Zr", 0.8208, 0.6397, 0.8826], ["O", 0.1889, 0.0582, 0.9094], ["Si", 0.8378, 0.8244, 0.9472], ["O", 0.4634, 0.5409, 0.7538], ["O", 0.0144, 0.9725, 0.643], ["N", 0.6901, 0.3913, 0.9591], ["O", 0.0373, 0.3691, 0.6875], ["Si", 0.5085, 0.0786, 0.8336], ["N", 0.8585, 0.2613, 0.9539], ["O", 0.217, 0.3083, 0.7537], ["N", 0.3774, 0.9755, 0.7644], ["Si", 0.7285, 0.1687, 0.7175], ["O", 0.2784, 0.659, 0.7577], ["O", 0.9853, 0.5417, 0.9639], ["Zr", 0.7487, 0.9131, 0.7304]]}, "structure_after_r2scan": {"lattice_angstrom": [[9.567, 5.524, 0.0], [-9.567, 5.524, 0.0], [0.0, 0.0, 46.31]], "sites_fractional": [["Ga", 0.9992, 0.5025, 0.6041], ["Ga", 0.1664, 0.835, 0.6079], ["Ga", 0.9998, 0.9974, 0.6057], ["Ga", 0.1695, 0.3386, 0.6029], ["Ga", 0.3356, 0.6709, 0.6054], ["Ga", 0.3308, 0.1697, 0.6068], ["Ga", 0.5037, 0.5059, 0.6072], ["Ga", 0.6656, 0.8363, 0.6062], ["Ga", 0.5006, 0.003, 0.6049], ["Ga", 0.6666, 0.3332, 0.6053], ["Ga", 0.8347, 0.6667, 0.605], ["Ga", 0.8434, 0.17, 0.6072], ["N", 0.1682, 0.6705, 0.592], ["N", 0.332, 0.0032, 0.5929], ["N", 0.1654, 0.168, 0.5918], ["N", 0.3386, 0.5057, 0.5918], ["N", 0.5013, 0.837, 0.5916], ["N", 0.4993, 0.3358, 0.5929], ["N", 0.6682, 0.6704, 0.5924], ["N", 0.8339, 0.0002, 0.5925], ["N", 0.6731, 0.1681, 0.5928], ["N", 0.8311, 0.4993, 0.5911], ["N", 0.0015, 0.8312, 0.5917], ["N", 0.002, 0.3376, 0.5911], ["Ga", 0.1671, 0.6679, 0.55], ["Ga", 0.3324, 0.0001, 0.5504], ["Ga", 0.1666, 0.1662, 0.5498], ["Ga", 0.3349, 0.5015, 0.5497], ["Ga", 0.5004, 0.8338, 0.5497], ["Ga", 0.4995, 0.3338, 0.5504], ["Ga", 0.6667, 0.6671, 0.5501], ["Ga", 0.8333, 0.0, 0.5503], ["Ga", 0.6682, 0.1669, 0.5503], ["Ga", 0.8329, 0.5, 0.5494], ["Ga", 0.0006, 0.8328, 0.5499], ["Ga", 0.9996, 0.3336, 0.5494], ["N", 0.0, 0.5, 0.536], ["N", 0.1667, 0.8333, 0.536], ["N", 0.0, 0.0, 0.536], ["N", 0.1667, 0.3333, 0.536], ["N", 0.3333, 0.6667, 0.536], ["N", 0.3333, 0.1667, 0.536], ["N", 0.5, 0.5, 0.536], ["N", 0.6667, 0.8333, 0.536], ["N", 0.5, 0.0, 0.536], ["N", 0.6667, 0.3333, 0.536], ["N", 0.8333, 0.6667, 0.536], ["N", 0.8333, 0.1667, 0.536], ["Ga", 0.0, 0.5, 0.4937], ["Ga", 0.1667, 0.8333, 0.4937], ["Ga", 0.0, 0.0, 0.4937], ["Ga", 0.1667, 0.3333, 0.4937], ["Ga", 0.3333, 0.6667, 0.4937], ["Ga", 0.3333, 0.1667, 0.4937], ["Ga", 0.5, 0.5, 0.4937], ["Ga", 0.6667, 0.8333, 0.4937], ["Ga", 0.5, 0.0, 0.4937], ["Ga", 0.6667, 0.3333, 0.4937], ["Ga", 0.8333, 0.6667, 0.4937], ["Ga", 0.8333, 0.1667, 0.4937], ["N", 0.1667, 0.6667, 0.4799], ["N", 0.3333, 1.0, 0.4799], ["N", 0.1667, 0.1667, 0.4799], ["N", 0.3333, 0.5, 0.4799], ["N", 0.5, 0.8333, 0.4799], ["N", 0.5, 0.3333, 0.4799], ["N", 0.6667, 0.6667, 0.4799], ["N", 0.8333, 1.0, 0.4799], ["N", 0.6667, 0.1667, 0.4799], ["N", 0.8333, 0.5, 0.4799], ["N", 0.0, 0.8333, 0.4799], ["N", 1.0, 0.3333, 0.4799], ["Ga", 0.1667, 0.6667, 0.4376], ["Ga", 0.3333, 1.0, 0.4376], ["Ga", 0.1667, 0.1667, 0.4376], ["Ga", 0.3333, 0.5, 0.4376], ["Ga", 0.5, 0.8333, 0.4376], ["Ga", 0.5, 0.3333, 0.4376], ["Ga", 0.6667, 0.6667, 0.4376], ["Ga", 0.8333, 1.0, 0.4376], ["Ga", 0.6667, 0.1667, 0.4376], ["Ga", 0.8333, 0.5, 0.4376], ["Ga", 0.0, 0.8333, 0.4376], ["Ga", 1.0, 0.3333, 0.4376], ["N", 0.0, 0.5, 0.4238], ["N", 0.1667, 0.8333, 0.4238], ["N", 0.0, 0.0, 0.4238], ["N", 0.1667, 0.3333, 0.4238], ["N", 0.3333, 0.6667, 0.4238], ["N", 0.3333, 0.1667, 0.4238], ["N", 0.5, 0.5, 0.4238], ["N", 0.6667, 0.8333, 0.4238], ["N", 0.5, 0.0, 0.4238], ["N", 0.6667, 0.3333, 0.4238], ["N", 0.8333, 0.6667, 0.4238], ["N", 0.8333, 0.1667, 0.4238], ["Ga", 0.0, 0.5, 0.3815], ["Ga", 0.1667, 0.8333, 0.3815], ["Ga", 0.0, 0.0, 0.3815], ["Ga", 0.1667, 0.3333, 0.3815], ["Ga", 0.3333, 0.6667, 0.3815], ["Ga", 0.3333, 0.1667, 0.3815], ["Ga", 0.5, 0.5, 0.3815], ["Ga", 0.6667, 0.8333, 0.3815], ["Ga", 0.5, 0.0, 0.3815], ["Ga", 0.6667, 0.3333, 0.3815], ["Ga", 0.8333, 0.6667, 0.3815], ["Ga", 0.8333, 0.1667, 0.3815], ["N", 0.1667, 0.6667, 0.3677], ["N", 0.3333, 1.0, 0.3677], ["N", 0.1667, 0.1667, 0.3677], ["N", 0.3333, 0.5, 0.3677], ["N", 0.5, 0.8333, 0.3677], ["N", 0.5, 0.3333, 0.3677], ["N", 0.6667, 0.6667, 0.3677], ["N", 0.8333, 1.0, 0.3677], ["N", 0.6667, 0.1667, 0.3677], ["N", 0.8333, 0.5, 0.3677], ["N", 0.0, 0.8333, 0.3677], ["N", 1.0, 0.3333, 0.3677], ["H", 0.3333, 1.0, 0.3457], ["H", 0.1667, 0.1667, 0.3457], ["H", 0.3333, 0.5, 0.3457], ["H", 0.5, 0.8333, 0.3457], ["H", 0.6667, 0.6667, 0.3457], ["H", 0.6667, 0.1667, 0.3457], ["H", 0.8333, 0.5, 0.3457], ["H", 0.0, 0.8333, 0.3457], ["H", 1.0, 0.3333, 0.3457], ["Ga", 0.0041, 0.5049, 0.0018], ["Ga", 0.1658, 0.8344, 0.999], ["Ga", 0.9888, 0.991, 0.0039], ["Ga", 0.1705, 0.3296, 0.9995], ["Ga", 0.3348, 0.6596, 0.0004], ["Ga", 0.3378, 0.1624, 0.0013], ["Ga", 0.4955, 0.4964, 0.0017], ["Ga", 0.6634, 0.8321, 0.9994], ["Ga", 0.5053, 0.994, 0.9968], ["Ga", 0.6633, 0.3348, 0.9983], ["Ga", 0.8299, 0.6606, 0.0034], ["Ga", 0.8369, 0.1835, 0.9939], ["N", 0.1725, 0.6702, 0.0133], ["N", 0.3388, 0.9941, 0.0131], ["N", 0.1622, 0.1563, 0.0139], ["N", 0.3322, 0.4947, 0.0159], ["N", 0.4994, 0.8286, 0.0137], ["N", 0.4999, 0.3331, 0.0144], ["N", 0.6632, 0.6665, 0.0141], ["N", 0.8263, 0.0059, 0.0119], ["N", 0.6661, 0.168, 0.0112], ["N", 0.8319, 0.4969, 0.0153], ["N", 0.9955, 0.8278, 0.0154], ["N", 0.004, 0.3352, 0.0129], ["Ga", 0.168, 0.6676, 0.0557], ["Ga", 0.3347, 0.9985, 0.0554], ["Ga", 0.1668, 0.1662, 0.0561], ["Ga", 0.3329, 0.4993, 0.0569], ["Ga", 0.4997, 0.8331, 0.0557], ["Ga", 0.5007, 0.3334, 0.0563], ["Ga", 0.6656, 0.667, 0.0564], ["Ga", 0.831, 0.0019, 0.0553], ["Ga", 0.6668, 0.1667, 0.0543], ["Ga", 0.8327, 0.4988, 0.0567], ["Ga", 0.0002, 0.8325, 0.057], ["Ga", 0.0001, 0.3326, 0.0552], ["N", 0.0, 0.5, 0.0699], ["N", 0.1667, 0.8333, 0.0699], ["N", 0.0, 0.0, 0.0699], ["N", 0.1667, 0.3333, 0.0699], ["N", 0.3333, 0.6667, 0.0699], ["N", 0.3333, 0.1667, 0.0699], ["N", 0.5, 0.5, 0.0699], ["N", 0.6667, 0.8333, 0.0699], ["N", 0.5, 0.0, 0.0699], ["N", 0.6667, 0.3333, 0.0699], ["N", 0.8333, 0.6667, 0.0699], ["N", 0.8333, 0.1667, 0.0699], ["Ga", 0.0, 0.5, 0.1122], ["Ga", 0.1667, 0.8333, 0.1122], ["Ga", 0.0, 0.0, 0.1122], ["Ga", 0.1667, 0.3333, 0.1122], ["Ga", 0.3333, 0.6667, 0.1122], ["Ga", 0.3333, 0.1667, 0.1122], ["Ga", 0.5, 0.5, 0.1122], ["Ga", 0.6667, 0.8333, 0.1122], ["Ga", 0.5, 0.0, 0.1122], ["Ga", 0.6667, 0.3333, 0.1122], ["Ga", 0.8333, 0.6667, 0.1122], ["Ga", 0.8333, 0.1667, 0.1122], ["N", 0.1667, 0.6667, 0.126], ["N", 0.3333, 1.0, 0.126], ["N", 0.1667, 0.1667, 0.126], ["N", 0.3333, 0.5, 0.126], ["N", 0.5, 0.8333, 0.126], ["N", 0.5, 0.3333, 0.126], ["N", 0.6667, 0.6667, 0.126], ["N", 0.8333, 1.0, 0.126], ["N", 0.6667, 0.1667, 0.126], ["N", 0.8333, 0.5, 0.126], ["N", 0.0, 0.8333, 0.126], ["N", 1.0, 0.3333, 0.126], ["Ga", 0.1667, 0.6667, 0.1682], ["Ga", 0.3333, 1.0, 0.1682], ["Ga", 0.1667, 0.1667, 0.1682], ["Ga", 0.3333, 0.5, 0.1682], ["Ga", 0.5, 0.8333, 0.1682], ["Ga", 0.5, 0.3333, 0.1682], ["Ga", 0.6667, 0.6667, 0.1682], ["Ga", 0.8333, 1.0, 0.1682], ["Ga", 0.6667, 0.1667, 0.1682], ["Ga", 0.8333, 0.5, 0.1682], ["Ga", 0.0, 0.8333, 0.1682], ["Ga", 1.0, 0.3333, 0.1682], ["N", 0.0, 0.5, 0.1821], ["N", 0.1667, 0.8333, 0.1821], ["N", 0.0, 0.0, 0.1821], ["N", 0.1667, 0.3333, 0.1821], ["N", 0.3333, 0.6667, 0.1821], ["N", 0.3333, 0.1667, 0.1821], ["N", 0.5, 0.5, 0.1821], ["N", 0.6667, 0.8333, 0.1821], ["N", 0.5, 0.0, 0.1821], ["N", 0.6667, 0.3333, 0.1821], ["N", 0.8333, 0.6667, 0.1821], ["N", 0.8333, 0.1667, 0.1821], ["Ga", 0.0, 0.5, 0.2243], ["Ga", 0.1667, 0.8333, 0.2243], ["Ga", 0.0, 0.0, 0.2243], ["Ga", 0.1667, 0.3333, 0.2243], ["Ga", 0.3333, 0.6667, 0.2243], ["Ga", 0.3333, 0.1667, 0.2243], ["Ga", 0.5, 0.5, 0.2243], ["Ga", 0.6667, 0.8333, 0.2243], ["Ga", 0.5, 0.0, 0.2243], ["Ga", 0.6667, 0.3333, 0.2243], ["Ga", 0.8333, 0.6667, 0.2243], ["Ga", 0.8333, 0.1667, 0.2243], ["N", 0.1667, 0.6667, 0.2382], ["N", 0.3333, 1.0, 0.2382], ["N", 0.1667, 0.1667, 0.2382], ["N", 0.3333, 0.5, 0.2382], ["N", 0.5, 0.8333, 0.2382], ["N", 0.5, 0.3333, 0.2382], ["N", 0.6667, 0.6667, 0.2382], ["N", 0.8333, 1.0, 0.2382], ["N", 0.6667, 0.1667, 0.2382], ["N", 0.8333, 0.5, 0.2382], ["N", 0.0, 0.8333, 0.2382], ["N", 1.0, 0.3333, 0.2382], ["H", 0.3333, 1.0, 0.2602], ["H", 0.1667, 0.1667, 0.2602], ["H", 0.3333, 0.5, 0.2602], ["H", 0.5, 0.8333, 0.2602], ["H", 0.6667, 0.6667, 0.2602], ["H", 0.6667, 0.1667, 0.2602], ["H", 0.8333, 0.5, 0.2602], ["H", 0.0, 0.8333, 0.2602], ["H", 1.0, 0.3333, 0.2602], ["Si", 0.338, 0.4806, 0.9472], ["Si", 0.6988, 0.4034, 0.8378], ["O", 0.6074, 0.9209, 0.7557], ["O", 0.0268, 0.4679, 0.7576], ["O", 0.7396, 0.429, 0.803], ["N", 0.1102, 0.7503, 0.7544], ["N", 0.1125, 0.1255, 0.853], ["N", 0.6637, 0.1906, 0.7519], ["O", 0.5484, 0.9576, 0.9597], ["N", 0.2999, 0.688, 0.8697], ["Zr", 0.8274, 0.3606, 0.7723], ["Zr", 0.0099, 0.9965, 0.8891], ["N", 0.8446, 0.4425, 0.8566], ["O", 0.8814, 0.511, 0.9175], ["O", 0.7979, 0.5327, 0.7533], ["O", 0.307, 0.4736, 0.7019], ["O", 0.6589, 0.5419, 0.9116], ["O", 0.368, 0.6243, 0.9633], ["O", 0.5027, 0.5172, 0.6477], ["Zr", 0.1806, 0.3316, 0.8804], ["O", 0.6268, 0.6638, 0.7989], ["Si", 0.1425, 0.6253, 0.7691], ["O", 0.0399, 0.7032, 0.8799], ["O", 0.1481, 0.6577, 0.8053], ["O", 0.1023, 0.9, 0.7114], ["O", 0.9031, 0.1809, 0.6452], ["Zr", 0.8239, 0.482, 0.672], ["O", 0.9985, 0.6231, 0.6957], ["O", 0.8411, 0.2686, 0.8996], ["Zr", 0.1473, 0.0155, 0.6742], ["Si", 0.8472, 0.4049, 0.9456], ["O", 0.6458, 0.8265, 0.6465], ["O", 0.6655, 0.3262, 0.6451], ["N", 0.3816, 0.381, 0.8027], ["O", 0.7498, 0.0153, 0.9192], ["O", 0.1256, 0.8379, 0.9612], ["Si", 0.0432, 0.2653, 0.664], ["N", 0.9049, 0.8028, 0.9154], ["O", 0.3363, 0.694, 0.6449], ["Zr", 0.0548, 0.7043, 0.9288], ["N", 0.975, 0.788, 0.8074], ["O", 0.8301, 0.8007, 0.7542], ["N", 0.73, 0.5712, 0.6996], ["O", 0.1822, 0.3562, 0.6429], ["Zr", 0.922, 0.722, 0.7241], ["N", 0.0241, 0.1726, 0.9114], ["N", 0.2193, 0.3258, 0.961], ["Si", 0.6533, 0.507, 0.9449], ["N", 0.6073, 0.0628, 0.806], ["O", 0.8568, 0.8547, 0.6984], ["N", 0.1199, 0.1923, 0.6869], ["Zr", 0.5061, 0.8601, 0.6726], ["N", 0.8634, 0.1388, 0.7265], ["O", 0.1665, 0.8285, 0.6487], ["O", 0.8847, 0.2622, 0.7987], ["O", 0.163, 0.0599, 0.7987], ["Zr", 0.0809, 0.2896, 0.7226], ["Si", 0.8767, 0.1783, 0.9224], ["Si", 0.8853, 0.3187, 0.8663], ["O", 0.9598, 0.9625, 0.963], ["O", 0.7873, 0.6627, 0.9624], ["Si", 0.3788, 0.3711, 0.7659], ["O", 0.4525, 0.2828, 0.7552], ["O", 0.3382, 0.1447, 0.9626], ["O", 0.216, 0.6834, 0.9245], ["Zr", 0.1685, 0.122, 0.9462], ["O", 0.476, 0.316, 0.6936], ["N", 0.6708, 0.5366, 0.8465], ["Zr", 0.1054, 0.6072, 0.8509], ["Zr", 0.5312, 0.1653, 0.6745], ["N", 0.3089, 0.4963, 0.9119], ["O", 0.4992, 0.0067, 0.6447], ["O", 0.3447, 0.0203, 0.8257], ["O", 0.3407, 0.0383, 0.6925], ["N", 0.724, 0.3124, 0.7018], ["Zr", 0.2843, 0.8919, 0.7255], ["Si", 0.3243, 0.6574, 0.9061], ["O", 0.5087, 0.9725, 0.8599], ["Zr", 0.4068, 0.6353, 0.7282], ["Si", 0.5549, 0.0285, 0.7695], ["Zr", 0.7866, 0.6465, 0.7903], ["O", 0.5889, 0.765, 0.7041], ["O", 0.5048, 0.4916, 0.9588], ["Si", 0.7804, 0.1184, 0.8154], ["O", 0.5492, 0.7476, 0.8502], ["N", 0.0642, 0.4061, 0.8623], ["Si", 0.605, 0.8991, 0.9344], ["O", 0.9934, 0.5161, 0.6437], ["O", 0.6866, 0.8221, 0.9546], ["Zr", 0.6126, 0.393, 0.7279], ["N", 0.3253, 0.7545, 0.7011], ["O", 0.8865, 0.8423, 0.8595], ["N", 0.5993, 0.0374, 0.6976], ["N", 0.4952, 0.802, 0.9072], ["Zr", 0.9716, 0.9632, 0.8229], ["O", 0.5607, 0.2396, 0.8416], ["O", 0.3233, 0.1789, 0.6473], ["Zr", 0.3056, 0.2083, 0.8289], ["Zr", 0.7148, 0.7099, 0.6718], ["Zr", 0.5075, 0.5604, 0.8324], ["Si", 0.4769, 0.8158, 0.8692], ["Zr", 0.1636, 0.6635, 0.6684], ["O", 0.8139, 0.6436, 0.6447], ["Zr", 0.3507, 0.3652, 0.6719], ["O", 0.8008, 0.1677, 0.8492], ["O", 0.8279, 0.006, 0.8084], ["O", 0.3567, 0.3748, 0.858], ["Zr", 0.1885, 0.8898, 0.7925], ["Zr", 0.8209, 0.6325, 0.8811], ["O", 0.1892, 0.0518, 0.9092], ["Si", 0.8374, 0.8192, 0.946], ["O", 0.4847, 0.5204, 0.7478], ["O", 0.0109, 0.9707, 0.6438], ["N", 0.6904, 0.3857, 0.9584], ["O", 0.0355, 0.3752, 0.6871], ["Si", 0.5076, 0.0699, 0.8336], ["N", 0.8591, 0.2535, 0.9538], ["O", 0.2201, 0.3099, 0.7524], ["N", 0.3807, 0.965, 0.7648], ["Si", 0.7238, 0.1684, 0.7183], ["O", 0.291, 0.639, 0.7602], ["O", 0.9846, 0.5332, 0.9633], ["Zr", 0.7601, 0.916, 0.732]]}, "definitions": "The barrier for holes is the channel's valence edge less the insulator's, and that for electrons is the insulator's conduction edge less the channel's. By our own rule, the glass's valence edge passes over one filled level for every 20 anions, which in oxides usually puts it 0.2 to 0.7 eV under the highest, and with nitrogen can put it further. Its conduction edge passes over up to as many empty levels that are spread over fewer than ten atoms.", "run_times": ["r²SCAN and HSE06 on the channel's crystal (4 atoms): 11 s on 16 vCPUs (Intel Xeon).", "melt, quench and vibrations of the glass with PET-MAD, 6 runs (110 atoms): 3,071 to 3,466 s each on 4 vCPUs (AMD EPYC).", "r²SCAN relaxation of the glass in the DFT code, 6 runs (110 atoms): 198 to 617 s each on 16 vCPUs (AMD EPYC, Intel Xeon).", "levels of the glass in the DFT code, once with HSE06 and twice with dielectric-dependent PBE0, 6 runs (110 atoms): 205 to 353 s each on 16 vCPUs (AMD EPYC, Intel Xeon).", "melt and quench of the insulator on the channel with PET-MAD, 10 runs (291 atoms): 1,126 to 1,804 s each on 16 vCPUs (AMD EPYC, Intel Xeon).", "r²SCAN relaxation of the stack in the DFT code, 10 runs (381 atoms): 379 to 1,571 s each on 16 vCPUs (Intel Xeon)."]}